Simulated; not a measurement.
{"formula": "Nb4CrSi3", "space_group": "I4/mcm", "property": "a calculation that gave no result", "of": {"calculation": "a search for hops in a learned potential", "settings": {"ion": "Nb", "by": "vacancy"}}, "method": {"name": "a search for hops in a learned potential, for the crystal as relaxed in r²SCAN", "program": "UPET 0.3.1, and the DFT code"}, "notes": ["The remaining notes are on the crystal's structure and ground state.", "r²SCAN puts the magnetic metals Cr, Fe and Co too low in energy beside many of their compounds, so one that has been made can seem unstable, most of all where that element is among its competing phases.", "r²SCAN can give a metal moments that are too large, or that the real one lacks, and can choose the wrong order."], "structure": {"cell": {"a": 9.96, "c": 4.938}, "sites": [["Nb", "16k", 0.0808, 0.2186, 0], ["Cr", "4b", 0, 0.5, 0.25], ["Si", "4a", 0, 0, 0.25], ["Si", "8h", 0.1566, 0.6566, 0]], "relaxed_in": "r²SCAN", "starting_structure": "a calculated one from the Materials Project"}, "ground_state": {"method": "r²SCAN", "program": "dft", "energy_above_hull_meV_per_atom": 2, "magnetic_order": "antiferromagnetic"}, "notes_on_the_results": {"notes": ["No barrier is given for Nb by vacancies, since the lowest path that was found between Nb's own sites needs a hop of 2.95 Å, while Si's lie 2.63 Å from them, so that a cycle of jumps through those, which isn't tried, may be lower. So DFT had no sound path to calculate. The search ran in the learned potential PET-OMat, in a supercell of 64 atoms that repeats every 9.9 Å, with the crystal's lattice held. The vacancy and its saddles were then relaxed again in a cell of 256 atoms (17.2 Å), whose energies are given. Energies are counted from the vacancy's lowest form. The lowest hops are one of 2.83 Å along ⟨110⟩, with its saddle at 0.87 eV; one of 2.95 Å in the ac plane, at 2.37 eV; one of 3.14 Å, at 3.32 eV. Of 5 candidate hops, 3 were followed to a saddle. The search dropped 2 of the 5 beforehand, for lying over about 5 eV halfway or for sliding to another resting place. As the potential relaxes them, without DFT, the hops that it followed to a saddle cross the crystal along c at 2.37 eV, which fails a check and may be far off. That figure doesn't count as a value. Every barrier, place, length and energy here, but the perfect crystal's, comes from structures that the learned potential relaxed and DFT didn't. Within one search, any second potential only recalculates the energies, with no atom moved, and its figures aren't given here."]}, "run_times": {"this_calculation": ["The learned potential PET-OMat, relaxations and nudged elastic bands for a vacancy's hops, then single points of the smaller cell in MACE-MPA-0 (63 atoms, at least 3 paths, minima and saddles relaxed again with 255 atoms): 1.9 min on 16 vCPUs (AMD EPYC)."]}}